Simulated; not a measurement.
{"formula": "MgTiO3", "space_group": "R-3", "property": "Bader charges", "method": {"name": "r²SCAN, with Bader's analysis of the density", "program": "our DFT code", "known_error": "In our tests on over 100 crystals, our DFT code's and VASP's mean charges of an element differed by 0.01 e in the median, and by about 0.3 e at most, in perchlorates, where our DFT code's match a calculation with all the electrons."}, "notes": ["A Bader charge is not an oxidation state: in a salt it's usually smaller, and in an alloy it also counts how the atoms share the space.", "Our own script averages the atoms' charges, and gives any maximum of the density on a bond between two like atoms of a non-metal or metalloid to those atoms.", "The remaining notes are on the crystal's structure and ground state.", "In a wide-gap oxide of Ti, V, Nb, Ta, Mo or W, the gap in r²SCAN is typically 0 to 15% below the measured edge of absorption, by our tests."], "structure": {"cell": {"a": 5.054, "c": 13.879}, "sites": [["Mg", "6c", 0, 0, 0.1454], ["Ti", "6c", 0, 0, 0.356], ["O", "18f", 0.0177, 0.3717, 0.92]], "relaxed_in": "r²SCAN", "starting_structure": "a measured one from the Crystallography Open Database"}, "values": {"mean_charges_e": {"Mg": 1.76, "Ti": 2.32, "O": -1.36}, "mean_basin_volumes_Å3": {"Mg": 4.7, "Ti": 6.9, "O": 13.2}}, "ground_state": {"method": "r²SCAN", "program": "our DFT code", "energy_above_hull_meV_per_atom": 0, "magnetic_order": "none"}, "run_times": {"this_property": ["Our DFT code, r²SCAN single point with Bader charges (10 atoms, 432 k-points): 16 s on 4 vCPUs (Intel Xeon)."]}}